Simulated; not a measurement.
{"formula": "MgCoCm2O6", "space_group": "P2_1/c", "property": "refractive index and optical absorption", "method": {"name": "r²SCAN+U by independent particles, moved to HSE06's gap, without excitons, local fields, phonons or spin–orbit coupling", "program": "dft", "known_error": "We have no test on magnets, and in our tests on 54 other crystals with direct gaps over 1.2 eV, it missed the refractive index measured below the gap by 3% on average."}, "notes": ["Spin–orbit coupling, which is left out, narrows the band gap by an estimated 0.45 eV, and may move the onsets by as much. A solar cell's efficiency could be far from this one.", "The onsets share the error of HSE06's gap. We have no test on such magnets, and in our tests on four magnetic dioxides of actinides HSE06 missed the measured gap by 0.3 eV on average.", "Coordinates of k are in the reciprocal axes of the conventional cell.", "The remaining notes are on the crystal's structure and ground state.", "Nearly all the compounds of Cm from which the hull is built are copies of like elements' compounds, so a missing competing phase is likelier than usual.", "In our tests on oxides, the gap in r²SCAN with a U missed measured ones by 0.5 eV on average, and was about as often too wide as too narrow.", "With spin–orbit coupling a gap in r²SCAN+U is usually too narrow, so it needn't be nearer the real one than the gap without.", "r²SCAN+U can choose the wrong magnetic order, or give one to a crystal that really has none."], "caution": "Some of these results are doubtful; see the notes after them.", "structure": {"cell": {"a": 5.371, "b": 5.479, "c": 9.315, "beta": 125.04}, "sites": [["Mg", "2a", 0, 0, 0], ["Co", "2d", 0.5, 0, 0.5], ["Cm", "4e", 0.2622, 0.049, 0.7499], ["O", "4e", 0.1782, 0.0204, 0.2607], ["O", "4e", 0.2644, 0.7008, 0.0429], ["O", "4e", 0.3458, 0.2211, 0.0451]], "relaxed_in": "r²SCAN+U (U = 2.3 eV on Co)", "starting_structure": "a guess, made by putting other elements into another crystal's structure, with its cell estimated from like compounds, by learned potentials and a fit to DFT's volumes"}, "values": {"refractive_index_at_long_wavelengths": 2.39, "electronic_permittivity": 5.7, "refractive_index_at_589_nm": 2.57, "refractive_index_at_589_nm_by_polarisation": {"at 57° from c": 2.54, "along b": 2.54, "at 22° from a": 2.61}, "birefringence_at_long_wavelengths": 0.036, "birefringence_at_589_nm": 0.067, "abbe_number": null, "onset_of_direct_absorption_at_1_per_μm_eV": 2.67, "onset_above_band_gap_eV": 0.12, "onset_of_direct_absorption_at_10_per_μm_eV": 2.76, "direct_absorption_at_589_nm_per_μm": 0, "efficiency_of_an_ideal_solar_cell_0.5_μm_thick_by_direct_absorption_percent": 9.0}, "ground_state": {"method": "r²SCAN+U", "program": "dft", "energy_above_hull_meV_per_atom": 34, "magnetic_order": "antiferromagnetic", "kind_of_order_is_decided_in_this_method": false}, "notes_on_the_results": {"notes": ["Every transition is moved up by 1.38 eV, which makes the least direct gap 2.62 eV, as in HSE06. The band gap in HSE06 is 2.55 eV, and without phonons nothing is absorbed between the two.", "The transition across r²SCAN+U's least direct gap, at the zone-boundary point k = (0.5, 0.5, −0.5), is forbidden or nearly so: its Kane energy 2|p|²/m is under 0.01 eV. No transition at that point up to 3.0 eV higher has a mean Kane energy of 1 eV.", "The polarisations' onsets lie close together: their spread, from where one reaches 1 per μm to where all do, is 0.05 eV.", "Up to 10 eV, the mean ε₂, smoothed by 0.1 eV, has 5 peaks, of which the lowest in energy and the most prominent are 3.5 at 3.2 eV, 4.7 at 4.5 eV, 3.9 at 6.5 eV and 4.8 at 8.1 eV.", "The mean index rises by 0.2484 from 656 to 486 nm, for an Abbe number of 6.3, which doesn't count, since the crystal absorbs at or near those wavelengths.", "Sunlight (AM1.5G) offers 5.6 mA/cm² above the band gap of 2.55 eV, of which a film 500 nm thick on a mirror, with no reflection at its front, absorbs 4.4 by direct transitions. With only the radiative loss of a perfect absorber with that gap, a film's efficiency would be 9.0%. That is as uncertain as the absorption near the edge.", "The shift exceeds the gap that it corrects, so the strength of the absorption near the edge is uncertain. Where that absorption is strong, the index is uncertain too, even at long wavelengths. In a magnet one shift for all transitions is crude, and those within an ion's own shell, which colour many such crystals, are missing. If p, d or f levels of Cm form a band edge, spin–orbit coupling mixes them, which can brighten a weak or forbidden transition, though not one that parity forbids. r²SCAN+U misplaces the f levels of Cm, so the transitions from or to them are unreliable.", "The remaining notes are on the crystal's structure and ground state.", "The magnetic order is undecided, since the lowest states are too close to rank with confidence."]}, "run_times": {"this_property": ["HSE06 single point with band energies (20 atoms, 36 k-points, bands at 8 k-points, spin-polarised): 20 min on 16 vCPUs (Intel Xeon).", "r²SCAN+U single point with independent-particle optics, 2 runs (20 atoms, 200 k-points, spin-polarised): 3.7 min (1 k-point for the optics, 83 empty bands) and 20 min (111 empty bands, k·p interpolation between the k-points) on 16 vCPUs (Intel Xeon).", "Together these used 12 vCPU-hours."]}}